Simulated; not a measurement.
{"formula": "CsRu(SO4)2", "space_group": "R-3", "property": "band gap", "method": {"name": "HSE06, without phonons or spin–orbit coupling", "program": "dft", "known_error": "In our one test on a magnet of a 4d or 5d metal HSE06's gap was about 2 eV wider than the measured one, and in 44 magnetic insulators of 3d metals it missed by 0.7 eV on average."}, "notes": ["Whether the gap is direct is judged in the zone of the magnetic cell, which is twice as large as the crystal's primitive cell and folds its bands.", "Excitations within a partly filled d shell can absorb light far below this gap.", "An atomic sphere holds only a third to three quarters of a 4d or 5d ion's spin.", "The remaining notes are on the crystal's structure and ground state.", "r²SCAN can choose the wrong magnetic order, or give one to a crystal that really has none."], "caution": "The crystal's structure or ground state is in some doubt; see the notes after the results.", "structure": {"cell": {"a": 4.823, "c": 26.858}, "sites": [["Cs", "3a", 0, 0, 0], ["Ru", "3b", 0, 0, 0.5], ["S", "6c", 0, 0, 0.2298], ["O", "6c", 0, 0, 0.284], ["O", "18f", 0.0192, 0.3019, 0.2117]], "relaxed_in": "r²SCAN", "starting_structure": "a calculated one, made by putting other elements into a structure from the Materials Project or the Crystallography Open Database and relaxing it with the learned potential PET-OMat"}, "values": {"band_gap_eV": 2.66, "gap_type": "indirect", "least_direct_gap_eV": 2.72, "sizes_of_the_largest_moments_within_atomic_spheres_μB": {"Ru": 0.66}}, "ground_state": {"method": "r²SCAN", "program": "dft", "energy_above_hull_meV_per_atom": 0, "band_gap_eV": 0.97, "magnetic_order": "antiferromagnetic", "kind_of_order_is_decided_in_this_method": false}, "notes_on_the_results": {"notes": ["The remaining notes are on the crystal's structure and ground state.", "The magnetic order is undecided, since the lowest states are too close to rank with confidence.", "The gap depends on the order: in r²SCAN and on the same k-points, another state, with a net moment of 1.0 μB per formula unit, has a gap that is 0.13 eV narrower.", "The ground state leaves out spin–orbit coupling, which is strong on Ru, and can change or remove the moments, and with them the order and any gap."]}, "run_times": {"this_property": ["HSE06 single point with band energies (24 atoms, 30 k-points, bands at 6 k-points, spin-polarised): 1.8 min on 16 vCPUs (Intel Xeon)."]}}